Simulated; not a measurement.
{"formula": "CuS2", "space_group": "Pnnm", "property": "optical response and colour of a metal", "method": {"name": "r²SCAN", "program": "dft", "known_error": "In our tests on 21 metals, its reflectance near 633 nm missed the measured one by 4 percentage points in the median, but by 19 to 28 in copper, TiN and AuAl₂, and in an earlier test by 38 in VN."}, "notes": ["The spectrum is that of independent particles, without local fields or spin–orbit coupling. The free electrons' damping isn't calculated, but taken as 0.1 eV. The transitions between bands are smeared by 0.1 eV, and their lifetimes, which would smooth peaks and dips, are left out.", "A reflectance is a flat surface's at normal incidence, and the colour is that of its mirror reflection in daylight. They and ε are means over polarisations. The film is free-standing and has that mean ε, and the sunlight is AM1.5G. The sphere is far smaller than the wavelength, and a value for a range is a mean over photon energy. The dip is the lowest clear local minimum from 390 to 750 nm, and its place is only rough.", "r²SCAN puts the filled d bands of Cu too high, so any transitions from them begin too low, in a true metal by some tenths of an eV.", "The lowest plasmon is taken as the first energy at which ε₁ rises through zero with an ε₂ under 2, or under 5 if that zero is sharp. The strongest peak of energy loss can lie far higher."], "structure": {"cell": {"a": 4.719, "b": 5.79, "c": 3.594}, "sites": [["Cu", "2a", 0, 0, 0], ["S", "4g", 0.1716, 0.3949, 0]], "relaxed_in": "r²SCAN", "starting_structure": "a calculated one from the Materials Project"}, "values": {"unscreened_plasma_energy_of_free_electrons_eV": 4.98, "least_unscreened_plasma_energy_over_polarisations_eV": 4.43, "polarisation_of_plasmon_and_onset": "along a", "lowest_plasmon_eV": 2.12, "interband_onset_eV": null, "width_of_clear_window_above_plasmon_eV": 0.4, "reflectance_percent": {"450 nm": 20, "550 nm": 7, "633 nm": 42, "650 nm": 48}, "permittivity_at_633_nm": {"ε1": -1.3, "ε2": 1.7}, "dip_in_reflectance": {"wavelength_nm": 550, "reflectance_percent": 7}, "interband_ε2": {"0.5 eV": 14, "0.75 eV": 13, "1 eV": 8.4, "1.25 eV": 5.1, "1.5 eV": 3.9, "2 eV": 1.3, "3 eV": 4.0, "5 eV": 4.3}, "plasmonic_quality_−ε1/ε2_at_633_nm": 0.77, "colour_CIELAB": {"L*": 46, "a*": 40, "b*": -9, "C*": 41}, "sunlight_absorbed_by_an_opaque_piece_percent": 48, "daylight_through_a_10_nm_film_percent": 85, "width_of_hyperbolic_range_eV": 0.0, "absorption_of_a_small_sphere_in_water_um2_per_um3": {"400 to 700 nm": 22, "700 to 1350 nm": 19}, "mean_interband_ε2_from_800_to_2500_nm": 9.0}, "ground_state": {"method": "r²SCAN", "program": "dft", "energy_above_hull_meV_per_atom": 7, "magnetic_order": "none"}, "notes_on_the_results": {"notes": ["The free electrons' plasma energy is 4.98 eV (5.6 along a, 4.4 along b and 4.8 along c). The plasmon is given for light polarised along a, where the crystal conducts best. With the transitions between bands, the lowest plasmon lies at 2.12 eV, where that polarisation's ε₁ rises through zero and ε₂, with the free electrons' part, is 1.3. By axis, the lowest plasmons are: 2.12 eV along a, 1.96 eV along b and 2.15 eV along c.", "Up to 8 eV, the mean ε₂ of the transitions between bands has local peaks of 16 at 0.6 eV and 6.7 at 3.6 eV. For light polarised along a, the ε₂ of the transitions between bands is already over 1 at 0.3 eV, the lowest energy that is looked at, so no onset is given. But it falls under 1 higher up. Counting only energies below 5 eV, it stays there longest from 2.10 eV, and that stretch ends at 2.51 eV. It stays under 1 from the plasmon up to 2.51 eV, which is a clear window of 0.40 eV.", "At 633 nm, by axis, ε is −2.0 + 1.9i along a, 0.00 + 1.8i along b and −2.0 + 1.5i along c. Depending on the polarisation, it reflects 51% along a, 19% along b and 55% along c, a contrast of 36 points.", "Between 0.5 and 5 eV, a small sphere of it in water absorbs with its most prominent peak at 1.85 eV, where its cross-section for each volume is 73 μm² per μm³ and ε is −3.2 + 1.9i for the polarisation that absorbs most. The sphere's plasmon needs ε₁ near −3.5 and a small ε₂.", "From 1.96 eV to 2.15 eV, ε₁ is negative for one polarisation and positive for another, and that is the widest of several such stretches. But to count as hyperbolic it has to be larger in size than ε₂ in both, and no such range is 0.05 eV wide. Within that stretch it comes nearest at 2.06 eV, where ε is −0.74 + 1.5i along a, 1.1 + 1.6i along b and −0.91 + 1.3i along c."]}, "run_times": {"this_property": ["r²SCAN single point with independent-particle optics (6 atoms, 630 k-points, 30 empty bands): 15 min on 4 vCPUs (AMD EPYC)."]}}